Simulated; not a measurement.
{"formula": "Ce2SmY3N6", "space_group": "C2/m", "property": "band gap", "method": {"name": "HSE06, without phonons or spin–orbit coupling", "program": "our DFT code", "known_error": "In our tests HSE06 left no gap in two magnets that are measured to have one of about 1 eV or more."}, "notes": ["The calculation keeps the crystal's symmetry, so it could miss a gap that needs orbitals or charges to order, or atoms to pair.", "The remaining notes are on the crystal's structure and ground state.", "Sm is calculated as trivalent, with its 4f electrons held in the core, so their moment and levels are left out. Its PAW file is pslibrary's, regenerated with an added f projector that was set by agreement with VASP.", "r²SCAN leaves the 4f electron of trivalent Ce at the Fermi level, which can make an insulator a metal. A partly filled 4f shell has several states in r²SCAN, and a calculation can end in one that is up to 0.1 eV per atom above the lowest.", "r²SCAN can give a metal moments that are too large, or that the real one lacks, and can choose the wrong order."], "caution": "The crystal's structure or ground state is in some doubt; see the notes after the results.", "structure": {"cell": {"a": 6.097, "b": 10.561, "c": 6.109, "beta": 109.43}, "sites": [["Ce", "4g", 0, 0.3332, 0], ["Sm", "2a", 0, 0, 0], ["Y", "2d", 0, 0.5, 0.5], ["Y", "4h", 0, 0.1666, 0.5], ["N", "4i", 0.2511, 0, 0.7436], ["N", "8j", 0.2468, 0.3316, 0.7458]], "relaxed_in": "r²SCAN", "starting_structure": "a calculated one from the Alexandria database"}, "values": {"band_gap_eV": 0.0, "sizes_of_the_largest_moments_within_atomic_spheres_μB": {"Ce": 0.8}}, "ground_state": {"method": "r²SCAN", "program": "our DFT code", "energy_above_hull_meV_per_atom": 11, "band_gap_eV": 0.0, "magnetic_order_without_the_4f_moments_of_Sm": "antiferromagnetic", "kind_of_order_is_decided_in_this_method": false}, "notes_on_the_results": {"notes": ["The remaining notes are on the crystal's structure and ground state.", "The magnetic order is undecided, since the lowest states are too close to rank with confidence."]}, "run_times": {"this_property": ["Our DFT code, HSE06 single point with band energies (24 atoms, 45 k-points, bands at 12 k-points, spin-polarised): 61 min on 16 vCPUs (Intel Xeon).", "Our DFT code, HSE06 single point with band energies (24 atoms, 45 k-points, bands at 12 k-points, spin-polarised): 36 min on 32 vCPUs (Intel Xeon).", "Our DFT code, PBEsol+U single point, 2 runs (24 atoms, 9 k-points, spin-polarised): 22 to 36 s each on 4 vCPUs (Intel Xeon).", "Our DFT code, PBEsol+U search for the lowest filling of the orbitals (24 atoms, 9 k-points, spin-polarised, light settings): 2.2 min on 4 vCPUs (Intel Xeon).", "Together these used 35 vCPU-hours."]}}